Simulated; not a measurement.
{"material": "amorphous Hf₅₁Sr₃₀Zr₁₉ oxide", "nominal_atomic_percent": {"Hf": 18.89, "O": 62.96, "Sr": 11.11, "Zr": 7.04}, "how_its_cells_were_made": "The learned potential PET-MAD-S 1.6 cooled 6 melts of about 100 atoms (starting temperature 4400 to 4500 K) at 96 to 290 K/ps, with its pressure corrected to DFT's, to 45% of their starting temperature, and then to 300 K in a few ps. VASP, in r²SCAN+rVV10 without spin, then relaxed each glass's atoms and volume at 0 K. Springs kept the hot anions from pairing. So fast a quench leaves more disorder than a real glass has, and the composition may really crystallise or unmix.", "cell": "Number 5 of 6. One cell's values scatter about the glass's.", "atoms_in_the_cell": {"Hf": 18, "O": 61, "Sr": 11, "Zr": 7}, "structure": {"method": "A learned potential's quench, last relaxed in r²SCAN+rVV10 by our DFT code.", "cubic_cell_side_angstrom": 11.129, "positions_angstrom": {"Hf": [[1.94, 8.01, 8.61], [8.0, 3.09, 5.88], [8.47, 9.33, 3.4], [9.83, 4.68, 1.34], [7.83, 6.72, 10.41], [5.35, 1.04, 10.43], [5.46, 4.68, 4.53], [2.78, 7.18, 2.39], [5.14, 8.17, 10.28], [1.98, 2.49, 9.26], [9.02, 6.5, 4.79], [0.49, 4.72, 3.96], [9.31, 0.34, 5.25], [8.61, 9.94, 10.74], [3.95, 7.93, 5.43], [10.96, 8.36, 0.78], [1.21, 5.7, 10.82], [4.99, 10.06, 1.75]], "O": [[9.02, 10.16, 8.8], [7.6, 1.18, 6.32], [3.35, 1.6, 10.53], [1.12, 3.41, 5.26], [2.07, 10.1, 8.65], [9.71, 2.35, 4.96], [1.97, 3.84, 10.76], [7.94, 5.34, 8.99], [6.47, 2.88, 4.45], [3.68, 3.54, 8.39], [9.65, 5.13, 3.44], [7.43, 5.13, 5.28], [0.0, 6.15, 5.56], [6.57, 9.56, 2.71], [10.79, 10.18, 10.74], [0.44, 1.22, 9.52], [5.12, 6.4, 6.15], [10.54, 0.5, 6.91], [6.56, 7.66, 8.64], [7.38, 0.37, 10.59], [9.01, 2.93, 1.01], [4.74, 9.52, 6.29], [10.92, 10.72, 4.14], [5.2, 4.46, 2.6], [8.14, 9.83, 5.38], [9.39, 9.46, 1.59], [0.15, 6.46, 1.41], [5.07, 0.82, 8.36], [1.48, 9.02, 1.89], [6.52, 3.78, 7.29], [9.43, 3.41, 7.32], [3.83, 7.67, 8.96], [1.71, 0.76, 2.23], [2.04, 1.49, 7.36], [4.12, 3.79, 5.59], [2.08, 8.16, 4.17], [1.96, 10.14, 5.67], [8.56, 6.89, 6.74], [0.35, 3.63, 2.26], [5.2, 0.91, 1.49], [1.28, 7.95, 10.54], [4.26, 1.11, 5.85], [6.11, 2.85, 10.63], [3.84, 10.2, 3.35], [4.4, 7.02, 3.67], [7.74, 7.46, 3.69], [2.87, 5.92, 0.84], [4.27, 8.19, 1.17], [5.81, 6.38, 10.86], [9.51, 7.83, 10.48], [0.16, 8.64, 7.55], [10.46, 4.89, 10.56], [10.12, 8.19, 4.3], [8.39, 0.38, 3.39], [4.69, 10.15, 10.74], [0.8, 3.7, 8.06], [2.17, 5.51, 3.46], [2.38, 7.45, 6.6], [8.15, 5.74, 0.98], [1.46, 6.06, 8.86], [7.06, 8.66, 11.04]], "Sr": [[5.97, 0.32, 4.47], [2.46, 5.0, 6.77], [6.95, 10.01, 7.51], [6.82, 2.67, 1.95], [10.28, 5.64, 8.1], [6.18, 6.78, 2.09], [10.4, 1.31, 2.21], [2.11, 10.7, 11.11], [4.45, 4.54, 10.48], [8.41, 2.9, 9.69], [2.75, 3.03, 1.91]], "Zr": [[1.77, 10.36, 3.5], [4.87, 2.58, 7.13], [3.2, 10.98, 6.96], [0.58, 8.23, 5.59], [0.11, 2.46, 6.7], [6.88, 6.06, 7.34], [10.99, 10.58, 8.62]]}}, "density": {"method": "The volume that VASP's r²SCAN+rVV10 gave after the learned potential's quench.", "known_error": "It was 4% from the measured density (root mean square) in 45 oxide glasses and dense films.", "g_per_cm3": 6.98}, "thermal_conductivity": {"method": "Calculated by the harmonic theory of Allen and Feldman, in r²SCAN+rVV10 without spin, by our plane-wave PAW DFT code. That relaxed the cell's atoms again at its volume, to 0.003 eV/Å, and found its force constants by perturbation theory, at 500 eV and Γ. They were interpolated to 4×4×4 wavevectors, with the long-ranged forces of the Born charges. A mode's diffusivity sums its couplings to the others by the heat flux, and we gave that sum's delta function a Gaussian's standard deviation of 1 meV, which is four spacings of the lower half of the modes. The modes have Bose–Einstein statistics, and the structure is frozen at every temperature. Anharmonicity, the long free paths of sound waves, any electrons' heat and a film's interfaces are left out.", "known_error": "It usually reads low, and it failed its check on films. For about 55 bulk oxide glasses at room temperature, it gave a median 0.8 of the measured value, and 0.65 to 1.1 for eight in ten. About a quarter of those were measured as diffusivities, which we multiplied by our own heat capacities. For 19 oxide and nitride films the median was 0.8 too, but that range was 0.5 to 1.6, and it predicted the changes between one laboratory's films no better than assuming none. In–Zn and In–Ga–Zn oxides read 0.45 to 0.75, and no oxide of Hf or Zr could be checked. Other temperatures are nearly unchecked, and the cold values can be much lower still, as Si₃N₄'s was at 100 K.", "cautions": ["Some of these results are doubtful; see the notes after them."], "at_300_k_w_per_m_k": 0.742, "along_x_y_and_z_at_300_k_w_per_m_k": [0.761, 0.706, 0.76], "by_temperature_w_per_m_k": {"100 K": 0.408, "150 K": 0.538, "200 K": 0.631, "250 K": 0.697, "300 K": 0.742, "400 K": 0.799, "500 K": 0.83, "600 K": 0.848}, "notes_on_the_results": {"cautions": ["In this cell, some interpolated modes away from Γ are imaginary, and are left out."]}}, "dielectric_response": {"method": "Perturbation theory in r²SCAN+rVV10 by our DFT code, on a shifted 2×2×2 mesh, with the ions' part from the harmonic modes at Γ. One soft mode can dominate that part in a cell.", "known_error": "These weren't themselves checked against measurements. In 356 oxide cells both constants were a median 2% above those of a method in VASP, whose static constant erred by about 25% against measured oxides. That one was 1.6 to 1.8 times too high for five of nine films with much La or Zr, and only 0.4 to 0.6 of the four highest measured constants, those of Nb₂O₅, SrTa₂O₆, LaLuO₃ and a bismuth borate.", "electronic_dielectric_constant": 3.93, "static_dielectric_constant": 26.1, "mean_born_charges_e": {"Hf": 4.75, "O": -2.43, "Sr": 2.59, "Zr": 4.9}}, "notes_on_the_results": {"remarks": ["1 of the 6 melts showed Bragg peaks at first, and ended amorphous only when cooled again, faster."]}, "run_times": ["r²SCAN+rVV10 relaxation, perturbation theory with a field and Allen–Feldman sums in our DFT code (97 atoms): 834 s on 16 vCPUs (AMD EPYC)."]}